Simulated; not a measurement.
{"formula": "Sc2Mo4Co3C3", "space_group": "C2/c", "property": "relaxed structure and formation energy", "method": {"name": "r²SCAN", "program": "dft", "known_error": "On magnetic metals in our tests, it missed measured formation enthalpies by 0.08 eV per atom and volumes by 2% on average. Its competing phases and elements may have used any of our builds. Put on one zero, their energies agreed within 0.13 meV per atom in nine of ten, but about one magnetic run in fifty ended in another state."}, "notes": ["A learned potential took the relaxation's first steps, and DFT finished it. No distortion of lower symmetry was looked for, except any that an order of spins or orbitals brings, so the crystal may be unstable against one.", "The hull is built from a list of measured and predicted phases of these elements, in the same method. Most of those were relaxed by a learned potential and then loosely by DFT, which in a few left the potential's cell as it was.", "In our tests the cohesive energies of 22 transition metals missed by 0.4 eV per atom on average, and a compound carries its elements' errors in proportion.", "The states at the Fermi level are averaged over about 0.1 eV.", "A label such as Mo1 counts that element's sites, in the structure's order.", "Our list of phases has no other structure of this formula, so none was compared.", "r²SCAN puts the magnetic metals Cr, Fe and Co too low in energy beside many of their compounds, so one that has been made can seem unstable, most of all where that element is among its competing phases. In our tests, the formation energies of CoSb, Co₂P, Zr₂Co, HfCo₂, FeGe, FeSi and Cr₃Si lay about 0.1 to 0.2 eV per atom above measured ones, but those of Pt's alloys with Cr or Fe (CrPt₃, FePt, FePt₃ and Fe₃Pt) lay about as far below.", "A non-collinear magnetic order, of which none was calculated, may be lower.", "r²SCAN can give a metal moments that are too large, or that the real one lacks, and can choose the wrong order."], "caution": "Some of these results are doubtful; see the notes after them.", "structure": {"cell": {"a": 9.183, "b": 5.259, "c": 13.409, "beta": 104.05}, "sites": [["Sc", "8f", 0.0401, 0.0829, 0.8808], ["Mo", "8f", 0.1111, 0.4045, 0.0856], ["Mo", "8f", 0.225, 0.4206, 0.4145], ["Co", "4e", 0, 0.4167, 0.25], ["Co", "8f", 0.249, 0.1606, 0.2513], ["C", "4c", 0.25, 0.25, 0], ["C", "8f", 0.0843, 0.2516, 0.5003]], "relaxed_in": "r²SCAN", "before_relaxation": {"source": "a calculated one from the Open Quantum Materials Database", "space_group": "C2/c", "cell": {"a": 9.106, "b": 5.254, "c": 13.352, "beta": 103.82}, "sites": [["Sc", "8f", 0.0394, 0.0832, 0.876], ["Mo", "8f", 0.1119, 0.4054, 0.0868], ["Mo", "8f", 0.2259, 0.4202, 0.4132], ["Co", "4e", 0, 0.4152, 0.25], ["Co", "8f", 0.2461, 0.16, 0.2508], ["C", "4c", 0.25, 0.25, 0], ["C", "8f", 0.0831, 0.2491, 0.5]]}}, "values": {"formation_energy_eV_per_atom": -0.221, "energy_above_hull_meV_per_atom": 87, "cohesive_energy_eV_per_atom": 5.85, "band_gap_eV": 0.0, "states_at_fermi_level_per_eV_per_atom": 0.41, "unenhanced_sommerfeld_coefficient_mJ_per_K2_per_mol_of_atoms": 0.96, "density_g_per_cm3": 7.26, "volume_Å3_per_atom": 13.09, "magnetic_order": "ferrimagnetic", "kind_of_order_is_decided_in_this_method": false, "net_moment_μB_per_formula_unit": 1.88, "dimensions_of_bonding": 3, "is_polar": false, "nearest_neighbours_Å": {"Mo–C": 2.05, "Sc–C": 2.35, "Mo–Co": 2.61}, "neighbours": {"Sc": "3 C (2 at 2.35 and 1 at 2.36 Å), 8 Mo at 3.00 to 3.17 Å, 6 Co at 3.09 to 3.22 Å and 2 Sc at 3.41 and 3.56 Å", "Mo1 and Mo2": "3 C at 2.05 to 2.12 Å, 3 Co at 2.61 to 2.64 Å, 5 Mo at 2.86 to 3.10 Å and 4 Sc at 3.00 to 3.17 Å", "Co1 and Co2": "4 Mo at 2.61 to 2.64 Å, 4 Co at 2.63 to 2.65 Å and 4 Sc at 3.09 to 3.22 Å", "C1 and C2": "4 Mo at 2.05 to 2.12 Å and 2 Sc at 2.35 to 2.36 Å [CMo₄Sc₂ octahedron, angles 86 to 99°]"}, "lowest_mixture_of_other_formulas": [{"formula": "Sc2Mo2C3", "space_group": "C2/m", "share_of_atoms": 0.583, "formation_energy_eV_per_atom": -0.527, "structure_is_from": "OQMD"}, {"formula": "Co", "share_of_atoms": 0.25}, {"formula": "Mo", "share_of_atoms": 0.167}], "energy_above_that_mixture_meV_per_atom": 87}, "notes_on_the_results": {"notes": ["Through its 3 C, Sc shares edges with 1 Sc and 2 Mo, and corners with 1 Sc (Sc–C–Sc 180°) and 8 Mo. Through its 3 C, each Mo shares edges with 1 Sc and 2 Mo, and corners with 4 Sc and 5 Mo (Mo–C–Mo 91 to 180°). That count leaves out Co.", "The formation energy is relative to hcp Sc (ferromagnetic in r²SCAN, unlike the real metal; the moments lower that metal by about 40 meV per Sc atom), bcc Mo, ferromagnetic fcc Co (lower in r²SCAN than its usual form) and graphite.", "The magnetic order is undecided, since the lowest states are too close to rank with confidence."]}, "run_times": {"relaxation_and_ground_state": ["The learned potential PET-OMat, first guess at the structure, which DFT may not use (24 atoms): 8 s on 4 vCPUs (Intel Xeon).", "r²SCAN single point, 26 runs: from 18 s (24 atoms, 36 k-points, spin-polarised) to 3.2 min (24 atoms, 300 k-points, spin-polarised) on 16 vCPUs (Intel Xeon), summing to 39 min.", "r²SCAN relaxation, 4 runs (24 atoms, 144 k-points, spin-polarised): from 67 s (6 steps) to 4.2 min (5 steps) on 16 vCPUs (Intel Xeon), summing to 11 min.", "r²SCAN single point with band energies (24 atoms, 300 k-points, bands at 234 k-points, spin-polarised): 2.9 min on 16 vCPUs (Intel Xeon).", "Together these used 14 vCPU-hours."]}}